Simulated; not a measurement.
{"material": "amorphous SiO₂/largely crystalline HfO₂ with an oxide layer of 50% Pb and 50% Ti", "family": "dipole layers between amorphous silica and largely crystalline hafnia", "design": {"dopant": "Ti", "codopant": "Pb", "share": 50}, "added_cations_1e14_per_cm2": {"Pb": 3.63, "Ti": 3.63}, "method": "Learned potentials made this structure. NEP89 quenched the two films, and PET-MAD relaxed them, and then, with every mass set to 25 u, melted the middle of the stack at 5000 K, held it at 3200 K for 4.5 ps, cooled it to 1400 K in 9 ps and then to 100 K, and relaxed it. r²SCAN at 500 eV (PAW, Γ point, dipole correction) then relaxed it for up to 12 steps, towards 0.12 eV/Å. Atoms tagged 0 stayed where the potentials put them, and those tagged 2 moved as one body. The undoped stacks' and crystalline oxides' values were calculated beforehand in the DFT code, with the same PAW files. A threshold shift is the vacuum step of a blank, which is the same stack with a layer of HfO₂, less this stack's.", "check_against_measurements": "This method missed its check: for six elements, differences between mean shifts were 0.32 V off, where 0.25 was allowed and predicting no change gives 0.44. That supports a large change's direction, and not its size. The other quantities are unchecked. No measured shift was compared for Pb. Measured with Ti alone, in other stacks: about +0.25 V for 1 nm of its oxide (Maeng et al., Applied Physics Letters 96, 082905, 2010).", "limits": "There is no silicon channel, gate metal or fixed charge, and the layer was put at the interface by hand. The potentials have no explicit long-range electrostatics. PET-MAD's energies favour large dipoles more than r²SCAN's do, so it probably exaggerates differences between layers. The slab's free faces can set its gap. The melt's height is fixed by an assumed volume for each oxide, which the added thickness mostly repeats.", "note": "This is one small glass. Its step scatters from glass to glass by 0.6 to 1.2 V, depending on the layer, so only the mean of many is a prediction. A state's shares are as the DFT code divides it among the atoms, and another division would give other shares.", "zero_of_the_shifts": "The blank only adds HfO₂ to HfO₂, which should shift nothing, yet its vacuum step lies 0.26 ± 0.05 V from that of the stack with no layer, for an unknown cause. So the zero of these shifts is unsure by about that much, and those from the blank were mostly more negative than the measured ones.", "threshold_shift_of_all_cells_V": {"mean": -0.456, "standard_error": 0.061, "cells": 127, "mean_from_the_stack_with_no_layer": -0.196}, "r2SCAN": {"vacuum_step_hafnia_less_silica_eV": -2.212, "slab_gap_eV": 2.494, "highest_filled_state_shares": {"O": 0.88, "Si": 0.04, "Hf": 0.0, "Pb": 0.07, "Ti": 0.0}, "lowest_empty_state_shares": {"O": 0.19, "Si": 0.0, "Hf": 0.03, "Pb": 0.01, "Ti": 0.77}, "threshold_shift_V": 0.372, "largest_force_left_eV_per_angstrom": 0.07, "dopants": {"Pb": {"effective_coordination_number": 3.55, "oxygen_bond_angstrom": 2.355, "share_of_its_oxygens_on_Si": 0.33, "share_of_its_oxygens_on_Hf": 0.67}, "Ti": {"effective_coordination_number": 4.72, "oxygen_bond_angstrom": 1.908, "share_of_its_oxygens_on_Si": 0.12, "share_of_its_oxygens_on_Hf": 0.76}}, "Si_O_Si_bridges": 45, "oxygens_on_one_Si": 6, "O_O_bonds": 0}, "structure_from_the_learned_potentials": {"cell_angstrom": [10.5, 10.5, 30.0], "elements": "O Si O Si O O Si Si O Si O Si O O O O Si O O O O Si Si O O O Si O O O O O Si O O O O Si O O O O Si O O Si Si Si O O O Si O O Si O O O O O O Si Si O O O O O Si Si Si Si O Hf O O Hf O O O Hf Hf O O O Hf O Hf O Hf O O Hf O O O O Hf O O O O O Hf Hf O O Hf Hf O O Hf Hf O Hf O O Hf O O O O O O O O Hf O Hf O Hf O O O O O O Hf O O O Hf Hf Hf O O O O O O Pb Pb Pb O Pb O Ti Ti O O O Ti O Ti", "tags": "00111000011111000101011110011001010101110110101111110011011000000000001111222222211212111121222212111111212122222222212111122221112212121111211111111111111111111111", "positions_angstrom": [[10.264, 2.8, 5.744], [2.263, 7.018, 7.289], [3.497, 5.779, 13.109], [7.231, 0.255, 12.55], [3.79, 7.54, 11.275], [3.798, 2.827, 8.534], [10.419, 5.594, 7.784], [8.931, 3.667, 6.253], [3.517, 6.931, 6.286], [3.923, 7.392, 12.911], [6.702, 1.903, 9.843], [3.534, 2.502, 10.122], [7.124, 5.926, 12.844], [4.315, 1.101, 10.36], [2.628, 7.058, 8.869], [5.298, 7.05, 8.11], [6.586, 6.3, 8.702], [6.902, 10.215, 14.018], [7.691, 7.498, 8.767], [8.806, 6.531, 10.897], [1.378, 5.684, 7.106], [10.197, 0.175, 12.682], [2.972, 10.14, 13.96], [9.209, 2.261, 10.173], [0.652, 10.341, 11.41], [4.754, 1.205, 6.592], [3.985, 2.627, 6.929], [6.305, 10.211, 11.294], [0.118, 1.774, 12.799], [5.816, 10.239, 8.563], [1.142, 0.468, 6.375], [5.205, 7.663, 13.813], [9.658, 3.0, 8.814], [2.52, 0.87, 13.006], [2.437, 2.69, 6.381], [2.081, 3.547, 12.864], [10.167, 6.987, 8.561], [7.495, 5.63, 11.348], [3.992, 3.763, 11.092], [4.453, 10.456, 14.397], [7.506, 3.908, 5.467], [1.229, 8.015, 10.729], [5.794, 0.557, 9.989], [3.308, 9.922, 7.685], [8.726, 10.243, 12.206], [5.055, 7.336, 6.522], [0.506, 9.348, 10.174], [9.04, 7.485, 9.612], [7.826, 4.085, 11.111], [7.394, 1.872, 12.347], [9.442, 8.985, 9.982], [2.953, 4.658, 12.032], [1.452, 8.335, 6.781], [1.031, 9.946, 8.781], [2.467, 7.035, 10.454], [2.025, 2.174, 10.695], [5.306, 8.948, 6.299], [2.087, 5.539, 10.967], [6.324, 5.883, 10.231], [5.923, 6.235, 5.657], [10.247, 4.506, 8.967], [1.723, 9.815, 7.359], [6.281, 4.722, 6.228], [6.855, 5.044, 7.717], [4.933, 3.802, 6.3], [8.547, 2.899, 7.636], [9.44, 5.187, 6.563], [0.447, 2.175, 8.229], [0.943, 2.064, 6.66], [4.836, 10.209, 7.257], [1.654, 2.06, 12.294], [7.766, 2.524, 10.904], [0.802, 0.627, 17.412], [0.812, 9.523, 18.783], [0.627, 6.392, 24.47], [0.622, 8.834, 24.531], [9.376, 2.446, 24.108], [2.372, 6.442, 22.511], [4.122, 6.391, 24.468], [2.374, 1.194, 22.527], [2.373, 7.688, 24.1], [5.802, 10.43, 15.86], [4.498, 1.424, 16.718], [9.373, 9.166, 22.718], [2.46, 5.319, 18.871], [5.876, 2.446, 24.109], [2.465, 8.109, 18.639], [5.86, 1.396, 20.479], [0.019, 3.501, 17.171], [2.336, 6.754, 20.302], [5.87, 6.446, 22.51], [9.324, 10.092, 19.015], [0.626, 5.029, 22.993], [2.374, 3.912, 22.712], [7.624, 8.834, 24.533], [0.624, 3.591, 24.528], [8.694, 2.196, 18.586], [9.373, 7.69, 24.101], [4.373, 9.212, 16.964], [4.128, 5.283, 20.789], [5.81, 7.993, 18.817], [7.877, 7.73, 20.066], [4.2, 0.097, 20.888], [9.427, 6.527, 20.458], [4.124, 10.281, 23.009], [7.256, 9.3, 16.818], [9.376, 6.442, 22.514], [0.753, 4.077, 18.974], [7.625, 10.282, 23.011], [5.875, 3.917, 22.714], [7.625, 1.149, 24.486], [2.374, 2.444, 24.109], [0.624, 10.281, 23.01], [9.378, 3.912, 22.71], [7.627, 5.028, 22.99], [0.627, 1.147, 24.486], [4.122, 8.832, 24.529], [9.29, 1.178, 20.361], [4.125, 1.146, 24.485], [5.77, 2.829, 18.92], [4.083, 2.688, 20.648], [7.577, 5.326, 20.9], [9.368, 5.074, 19.04], [5.875, 9.17, 22.722], [7.627, 3.591, 24.524], [5.874, 1.198, 22.527], [5.873, 7.688, 24.1], [0.458, 7.782, 20.083], [7.427, 9.336, 18.773], [0.651, 0.087, 20.805], [4.124, 5.028, 22.992], [2.373, 9.167, 22.718], [4.083, 7.822, 20.598], [9.375, 1.193, 22.528], [0.721, 5.304, 20.837], [7.622, 6.394, 24.464], [0.471, 2.54, 20.229], [2.357, 1.48, 20.406], [2.575, 0.107, 19.013], [7.541, 0.022, 20.84], [4.123, 3.589, 24.525], [7.6, 3.976, 19.288], [4.182, 9.287, 19.053], [5.89, 6.738, 20.398], [6.959, 1.683, 16.186], [0.255, 8.703, 16.934], [7.622, 2.573, 20.744], [4.57, 4.203, 16.962], [2.551, 2.88, 18.746], [7.458, 4.013, 17.118], [2.682, 7.951, 16.242], [7.384, 7.719, 14.043], [6.029, 5.872, 16.77], [9.51, 1.238, 15.762], [2.256, 2.115, 16.428], [5.858, 0.128, 18.869], [0.17, 10.209, 15.877], [4.066, 4.057, 19.319], [5.879, 5.304, 18.971], [2.83, 8.562, 13.457], [2.075, 10.185, 15.363], [5.688, 2.709, 17.043], [10.431, 9.853, 14.043], [8.912, 2.538, 16.799]]}, "structure_after_r2SCAN": {"cell_angstrom": [10.5, 10.5, 30.0], "elements": "O Si O Si O O Si Si O Si O Si O O O O Si O O O O Si Si O O O Si O O O O O Si O O O O Si O O O O Si O O Si Si Si O O O Si O O Si O O O O O O Si Si O O O O O Si Si Si Si O Hf O O Hf O O O Hf Hf O O O Hf O Hf O Hf O O Hf O O O O Hf O O O O O Hf Hf O O Hf Hf O O Hf Hf O Hf O O Hf O O O O O O O O Hf O Hf O Hf O O O O O O Hf O O O Hf Hf Hf O O O O O O Pb Pb Pb O Pb O Ti Ti O O O Ti O Ti", "tags": "00111000011111000101011110011001010101110110101111110011011000000000001111222222211212111121222212111111212122222222212111122221112212121111211111111111111111111111", "positions_angstrom": [[10.264, 2.8, 5.744], [2.263, 7.018, 7.289], [3.722, 5.875, 13.061], [7.285, 0.338, 12.475], [3.899, 7.621, 11.186], [3.798, 2.827, 8.534], [10.419, 5.594, 7.784], [8.931, 3.667, 6.253], [3.517, 6.931, 6.286], [4.115, 7.494, 12.809], [6.69, 1.943, 9.794], [3.596, 2.557, 10.122], [7.172, 5.883, 12.867], [4.33, 1.13, 10.376], [2.628, 7.058, 8.869], [5.298, 7.05, 8.11], [6.586, 6.3, 8.702], [7.039, 10.241, 13.932], [7.691, 7.498, 8.767], [8.798, 6.583, 10.922], [1.378, 5.684, 7.106], [10.277, 0.32, 12.586], [3.126, 10.254, 13.828], [9.205, 2.251, 10.168], [0.719, 10.441, 11.335], [4.754, 1.205, 6.592], [3.985, 2.627, 6.929], [6.364, 10.244, 11.248], [0.214, 1.907, 12.746], [5.816, 10.239, 8.563], [1.142, 0.468, 6.375], [5.416, 7.823, 13.66], [9.658, 3.0, 8.814], [2.607, 0.974, 12.908], [2.437, 2.69, 6.381], [2.236, 3.647, 12.893], [10.167, 6.987, 8.561], [7.502, 5.647, 11.345], [4.109, 3.815, 11.078], [4.599, 10.636, 14.23], [7.506, 3.908, 5.467], [1.297, 8.066, 10.77], [5.801, 0.586, 9.964], [3.308, 9.922, 7.685], [8.801, 10.44, 12.101], [5.055, 7.336, 6.522], [0.537, 9.364, 10.18], [9.045, 7.499, 9.607], [7.862, 4.125, 11.024], [7.34, 1.959, 12.31], [9.476, 8.979, 10.019], [3.11, 4.74, 12.029], [1.452, 8.335, 6.781], [1.031, 9.946, 8.781], [2.532, 7.097, 10.45], [2.07, 2.33, 10.673], [5.306, 8.948, 6.299], [2.19, 5.612, 11.015], [6.32, 5.92, 10.246], [5.923, 6.235, 5.657], [10.247, 4.506, 8.967], [1.723, 9.815, 7.359], [6.281, 4.722, 6.228], [6.855, 5.044, 7.717], [4.933, 3.802, 6.3], [8.547, 2.899, 7.636], [9.44, 5.187, 6.563], [0.447, 2.175, 8.229], [0.943, 2.064, 6.66], [4.836, 10.209, 7.257], [1.749, 2.2, 12.269], [7.753, 2.566, 10.853], [0.946, 0.778, 17.231], [0.977, 9.675, 18.591], [0.799, 6.561, 24.218], [0.793, 9.002, 24.28], [9.548, 2.615, 23.857], [2.544, 6.61, 22.259], [4.294, 6.56, 24.216], [2.545, 1.362, 22.275], [2.544, 7.856, 23.848], [5.945, 10.518, 15.707], [4.636, 1.562, 16.532], [9.545, 9.335, 22.466], [2.606, 5.476, 18.606], [6.047, 2.614, 23.857], [2.627, 8.261, 18.428], [6.034, 1.543, 20.219], [0.206, 3.653, 16.902], [2.507, 6.894, 20.058], [6.042, 6.614, 22.259], [9.486, 10.248, 18.809], [0.798, 5.197, 22.741], [2.545, 4.08, 22.46], [7.796, 9.003, 24.281], [0.796, 3.759, 24.276], [8.888, 2.38, 18.346], [9.545, 7.858, 23.85], [4.531, 9.305, 16.752], [4.292, 5.431, 20.517], [5.977, 8.146, 18.61], [8.056, 7.871, 19.829], [4.389, 0.246, 20.645], [9.599, 6.675, 20.208], [4.295, 10.449, 22.757], [7.436, 9.367, 16.605], [9.548, 6.61, 22.262], [0.91, 4.233, 18.717], [7.797, 10.45, 22.76], [6.047, 4.085, 22.462], [7.797, 1.317, 24.234], [2.546, 2.612, 23.858], [0.795, 10.449, 22.758], [9.549, 4.08, 22.458], [7.799, 5.197, 22.739], [0.799, 1.315, 24.234], [4.294, 9.001, 24.278], [9.452, 1.35, 20.108], [4.297, 1.315, 24.233], [5.956, 2.966, 18.67], [4.258, 2.839, 20.375], [7.754, 5.474, 20.654], [9.536, 5.234, 18.779], [6.047, 9.339, 22.47], [7.799, 3.76, 24.272], [6.046, 1.366, 22.275], [6.045, 7.857, 23.848], [0.627, 7.934, 19.876], [7.604, 9.467, 18.544], [0.825, 0.255, 20.566], [4.295, 5.196, 22.741], [2.544, 9.335, 22.467], [4.247, 7.966, 20.376], [9.546, 1.361, 22.276], [0.887, 5.452, 20.59], [7.794, 6.562, 24.212], [0.638, 2.702, 19.981], [2.523, 1.648, 20.152], [2.752, 0.261, 18.786], [7.702, 0.185, 20.6], [4.295, 3.758, 24.274], [7.765, 4.136, 19.029], [4.349, 9.427, 18.843], [6.062, 6.874, 20.15], [7.111, 1.766, 16.017], [0.365, 8.834, 16.778], [7.789, 2.738, 20.496], [4.677, 4.332, 16.836], [2.704, 3.034, 18.499], [7.608, 4.163, 16.85], [2.822, 8.037, 16.037], [7.626, 7.798, 13.858], [6.148, 5.989, 16.482], [9.66, 1.388, 15.552], [2.4, 2.255, 16.186], [6.035, 0.27, 18.606], [0.306, 10.331, 15.724], [4.222, 4.201, 19.021], [6.076, 5.46, 18.716], [3.017, 8.659, 13.366], [2.216, 10.263, 15.219], [5.845, 2.824, 16.802], [10.515, 9.946, 13.916], [9.096, 2.718, 16.548]]}, "run_times": ["melt and quench of 2 cells with the learned potential PET-MAD, 64 runs (164 atoms): 3,334 to 6,077 s each on 4 vCPUs (AMD EPYC).", "r²SCAN relaxation, 127 runs (164 atoms): 115 to 1,108 s each on 16 vCPUs (AMD EPYC, Intel Xeon).", "HSE06 single point, 4 runs (164 atoms): 477 to 693 s each on 16 vCPUs (AMD EPYC)."]}